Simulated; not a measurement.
{"material": "amorphous Hf₀.₇B₀.₃O₁.₈₅ on 4H-SiC", "family": "amorphous insulators on GaN and silicon carbide", "design": {"channel": "4H-SiC", "host": "Hf", "guest": "B", "share": 0.3, "nitrogen": 0}, "what": "one periodic stack of amorphous Hf₀.₇B₀.₃O₁.₈₅ and 4H-SiC(0001), with two interfaces", "formula": "Hf24B10C120H24O75Si120", "method": "Quenched from the melt with the learned potential PET-MAD, and partly relaxed in r²SCAN with the channel's inner planes held. The barriers use this stack's line-up, HSE06 edges for the channel, and dielectric-dependent PBE0 edges for the vibrating glass. The channel is two mirrored halves, whose backs are capped with hydrogen and face each other across a gap.", "check_against_measurements": {"summary": "Barriers for holes were compared with 18 photoemission values from three groups, mostly of simple oxides on GaN. A change of insulator within one group's values was 0.63 eV off, against 1.03 eV for predicting no change, but among the metal oxides alone it was hardly better than predicting no change. Barriers for electrons failed the same check (1.6 eV off, no better than no change), and oxynitrides, the interface's own dipole and the other properties are unchecked.", "properties": {"barrier for holes": {"bar": "missed, with an error in a change of 0.63 eV, where 0.5 was allowed and predicting no change gives 1.03", "least_change_taken_as_resolved": "0.65 eV"}}, "failed": {"barrier for electrons": "an error in a change of 1.63 eV, against a bar of 0.50 and 1.60 for predicting no change"}}, "known_limit": "Against 12 measured cases on GaN and SiC, ten of this method's conduction edges were within about 0.8 eV, as often high as low. MgO's was about 3 eV too low, and that of an oxide of Al and Ti 1.5 eV too high. So a change in the barrier for electrons between insulators was no better than predicting none.", "caveats": ["By our own rule, a cell is partly crystallised if its cations' strongest Bragg peak is over half a perfect crystal's. Glassy ones have 0.15 to 0.4 of it, and some lie between.", "The hybrid's gaps of these glasses can miss those of real films by about 2 eV either way. Silica's is 9.9 eV against a measured 8.9 (Afanas'ev and Stesmans, 2000), and MgO's barriers on GaN are 2.3 eV for holes and 0.1 for electrons, against a measured 1.2 and 2.8 (Supardan and colleagues, 2019)."], "against_photoemission": "This very pair wasn't compared. In the check's HfO₂ on 4H-SiC, the insulator's conduction edge over the channel's valence edge is 0.23 eV above one group's measured value, and the barrier for holes is 0.57 eV above one group's measured value. This design may miss by another amount.", "quench_ps": 13.8, "partly_crystallised": false, "strongest_bragg_peak_of_the_cations": 0.283, "barriers_ev": {"electrons": 1.147, "holes": 2.527}, "r2scan_gap_at_one_k_point_ev": 2.706, "largest_force_left_ev_angstrom": 0.119, "structure_from_learned_potential": {"lattice_angstrom": [[9.228, 5.328, 0.0], [-9.228, 5.328, 0.0], [0.0, 0.0, 45.057]], "sites_fractional": [["Si", 0.996, 0.5029, 0.6104], ["Si", 0.166, 0.8347, 0.6078], ["Si", 0.0039, 0.0049, 0.6072], ["Si", 0.1675, 0.3334, 0.609], ["Si", 0.3331, 0.6671, 0.6083], ["Si", 0.3308, 0.1651, 0.609], ["Si", 0.5009, 0.4973, 0.6087], ["Si", 0.663, 0.8325, 0.6078], ["Si", 0.4982, 0.002, 0.6062], ["Si", 0.6649, 0.3292, 0.6086], ["Si", 0.8337, 0.6738, 0.6082], ["Si", 0.8289, 0.1632, 0.6099], ["C", 0.1648, 0.6658, 0.5951], ["C", 0.331, 0.0008, 0.5935], ["C", 0.1683, 0.1687, 0.5936], ["C", 0.3343, 0.5004, 0.5949], ["C", 0.4989, 0.834, 0.5938], ["C", 0.4985, 0.3301, 0.5946], ["C", 0.6652, 0.6673, 0.5945], ["C", 0.8327, 0.9992, 0.5948], ["C", 0.6677, 0.1668, 0.5935], ["C", 0.8302, 0.5022, 0.5954], ["C", 0.0004, 0.836, 0.5938], ["C", 0.9976, 0.3341, 0.5966], ["Si", 0.1661, 0.6661, 0.5528], ["Si", 0.3327, 0.0004, 0.5521], ["Si", 0.1673, 0.1671, 0.5522], ["Si", 0.3334, 0.4999, 0.5528], ["Si", 0.4998, 0.8332, 0.5521], ["Si", 0.4994, 0.3323, 0.5526], ["Si", 0.6663, 0.6666, 0.5524], ["Si", 0.8331, 0.0001, 0.5526], ["Si", 0.6673, 0.1671, 0.5522], ["Si", 0.8327, 0.5004, 0.5529], ["Si", 0.0001, 0.8338, 0.5521], ["Si", 0.9993, 0.3336, 0.5535], ["C", 0.1667, 0.5, 0.5385], ["C", 0.3333, 0.8333, 0.5385], ["C", 0.1667, 1.0, 0.5385], ["C", 0.3333, 0.3333, 0.5385], ["C", 0.5, 0.6667, 0.5385], ["C", 0.5, 0.1667, 0.5385], ["C", 0.6667, 0.5, 0.5385], ["C", 0.8333, 0.8333, 0.5385], ["C", 0.6667, 1.0, 0.5385], ["C", 0.8333, 0.3333, 0.5385], ["C", 0.0, 0.6667, 0.5385], ["C", 0.0, 0.1667, 0.5385], ["Si", 0.1667, 0.5, 0.4964], ["Si", 0.3333, 0.8333, 0.4964], ["Si", 0.1667, 1.0, 0.4964], ["Si", 0.3333, 0.3333, 0.4964], ["Si", 0.5, 0.6667, 0.4964], ["Si", 0.5, 0.1667, 0.4964], ["Si", 0.6667, 0.5, 0.4964], ["Si", 0.8333, 0.8333, 0.4964], ["Si", 0.6667, 1.0, 0.4964], ["Si", 0.8333, 0.3333, 0.4964], ["Si", 0.0, 0.6667, 0.4964], ["Si", 0.0, 0.1667, 0.4964], ["C", 0.1667, 0.6667, 0.4824], ["C", 0.3333, 0.0, 0.4824], ["C", 0.1667, 0.1667, 0.4824], ["C", 0.3333, 0.5, 0.4824], ["C", 0.5, 0.8333, 0.4824], ["C", 0.5, 0.3333, 0.4824], ["C", 0.6667, 0.6667, 0.4824], ["C", 0.8333, 0.0, 0.4824], ["C", 0.6667, 0.1667, 0.4824], ["C", 0.8333, 0.5, 0.4824], ["C", 0.0, 0.8333, 0.4824], ["C", 0.0, 0.3333, 0.4824], ["Si", 0.1667, 0.6667, 0.4406], ["Si", 0.3333, 0.0, 0.4406], ["Si", 0.1667, 0.1667, 0.4406], ["Si", 0.3333, 0.5, 0.4406], ["Si", 0.5, 0.8333, 0.4406], ["Si", 0.5, 0.3333, 0.4406], ["Si", 0.6667, 0.6667, 0.4406], ["Si", 0.8333, 0.0, 0.4406], ["Si", 0.6667, 0.1667, 0.4406], ["Si", 0.8333, 0.5, 0.4406], ["Si", 0.0, 0.8333, 0.4406], ["Si", 0.0, 0.3333, 0.4406], ["C", 1.0, 0.5, 0.4267], ["C", 0.1667, 0.8333, 0.4267], ["C", 0.0, 0.0, 0.4267], ["C", 0.1667, 0.3333, 0.4267], ["C", 0.3333, 0.6667, 0.4267], ["C", 0.3333, 0.1667, 0.4267], ["C", 0.5, 0.5, 0.4267], ["C", 0.6667, 0.8333, 0.4267], ["C", 0.5, 1.0, 0.4267], ["C", 0.6667, 0.3333, 0.4267], ["C", 0.8333, 0.6667, 0.4267], ["C", 0.8333, 0.1667, 0.4267], ["Si", 1.0, 0.5, 0.3847], ["Si", 0.1667, 0.8333, 0.3847], ["Si", 0.0, 0.0, 0.3847], ["Si", 0.1667, 0.3333, 0.3847], ["Si", 0.3333, 0.6667, 0.3847], ["Si", 0.3333, 0.1667, 0.3847], ["Si", 0.5, 0.5, 0.3847], ["Si", 0.6667, 0.8333, 0.3847], ["Si", 0.5, 1.0, 0.3847], ["Si", 0.6667, 0.3333, 0.3847], ["Si", 0.8333, 0.6667, 0.3847], ["Si", 0.8333, 0.1667, 0.3847], ["C", 0.1667, 0.6667, 0.3707], ["C", 0.3333, 0.0, 0.3707], ["C", 0.1667, 0.1667, 0.3707], ["C", 0.3333, 0.5, 0.3707], ["C", 0.5, 0.8333, 0.3707], ["C", 0.5, 0.3333, 0.3707], ["C", 0.6667, 0.6667, 0.3707], ["C", 0.8333, 0.0, 0.3707], ["C", 0.6667, 0.1667, 0.3707], ["C", 0.8333, 0.5, 0.3707], ["C", 0.0, 0.8333, 0.3707], ["C", 0.0, 0.3333, 0.3707], ["H", 0.1667, 0.6667, 0.3469], ["H", 0.3333, 0.0, 0.3469], ["H", 0.1667, 0.1667, 0.3469], ["H", 0.3333, 0.5, 0.3469], ["H", 0.5, 0.8333, 0.3469], ["H", 0.5, 0.3333, 0.3469], ["H", 0.6667, 0.6667, 0.3469], ["H", 0.8333, 0.0, 0.3469], ["H", 0.6667, 0.1667, 0.3469], ["H", 0.8333, 0.5, 0.3469], ["H", 0.0, 0.8333, 0.3469], ["H", 0.0, 0.3333, 0.3469], ["Si", 0.9988, 0.5073, 0.9981], ["Si", 0.1732, 0.838, 0.0001], ["Si", 0.9983, 0.005, 0.9996], ["Si", 0.1655, 0.3377, 0.0007], ["Si", 0.3368, 0.6656, 0.0002], ["Si", 0.3302, 0.1715, 0.999], ["Si", 0.4976, 0.5043, 0.0006], ["Si", 0.6672, 0.8378, 0.0009], ["Si", 0.4966, 0.0019, 0.0027], ["Si", 0.6635, 0.3332, 0.9993], ["Si", 0.8312, 0.6682, 0.9998], ["Si", 0.8325, 0.1699, 0.0011], ["C", 0.1694, 0.6693, 0.013], ["C", 0.3322, 0.0059, 0.0148], ["C", 0.1645, 0.169, 0.014], ["C", 0.3321, 0.5008, 0.0153], ["C", 0.4991, 0.8354, 0.0143], ["C", 0.4983, 0.3364, 0.013], ["C", 0.666, 0.6697, 0.014], ["C", 0.8338, 0.0027, 0.0148], ["C", 0.6645, 0.1683, 0.0144], ["C", 0.8305, 0.5007, 0.0134], ["C", 0.0023, 0.8368, 0.0121], ["C", 0.999, 0.3397, 0.0133], ["Si", 0.167, 0.6667, 0.0554], ["Si", 0.3327, 0.0012, 0.0563], ["Si", 0.1662, 0.1668, 0.0558], ["Si", 0.333, 0.5, 0.0564], ["Si", 0.4998, 0.8334, 0.0562], ["Si", 0.4997, 0.3339, 0.0554], ["Si", 0.6666, 0.667, 0.0558], ["Si", 0.8338, 0.0004, 0.0562], ["Si", 0.6665, 0.1672, 0.0561], ["Si", 0.8327, 0.4997, 0.0554], ["Si", 0.0006, 0.8342, 0.0552], ["Si", 0.9999, 0.335, 0.0555], ["C", 0.1667, 0.5, 0.0697], ["C", 0.3333, 0.8333, 0.0697], ["C", 0.1667, 1.0, 0.0697], ["C", 0.3333, 0.3333, 0.0697], ["C", 0.5, 0.6667, 0.0697], ["C", 0.5, 0.1667, 0.0697], ["C", 0.6667, 0.5, 0.0697], ["C", 0.8333, 0.8333, 0.0697], ["C", 0.6667, 1.0, 0.0697], ["C", 0.8333, 0.3333, 0.0697], ["C", 0.0, 0.6667, 0.0697], ["C", 0.0, 0.1667, 0.0697], ["Si", 0.1667, 0.5, 0.1118], ["Si", 0.3333, 0.8333, 0.1118], ["Si", 0.1667, 1.0, 0.1118], ["Si", 0.3333, 0.3333, 0.1118], ["Si", 0.5, 0.6667, 0.1118], ["Si", 0.5, 0.1667, 0.1118], ["Si", 0.6667, 0.5, 0.1118], ["Si", 0.8333, 0.8333, 0.1118], ["Si", 0.6667, 1.0, 0.1118], ["Si", 0.8333, 0.3333, 0.1118], ["Si", 0.0, 0.6667, 0.1118], ["Si", 0.0, 0.1667, 0.1118], ["C", 0.1667, 0.6667, 0.1258], ["C", 0.3333, 0.0, 0.1258], ["C", 0.1667, 0.1667, 0.1258], ["C", 0.3333, 0.5, 0.1258], ["C", 0.5, 0.8333, 0.1258], ["C", 0.5, 0.3333, 0.1258], ["C", 0.6667, 0.6667, 0.1258], ["C", 0.8333, 0.0, 0.1258], ["C", 0.6667, 0.1667, 0.1258], ["C", 0.8333, 0.5, 0.1258], ["C", 0.0, 0.8333, 0.1258], ["C", 0.0, 0.3333, 0.1258], ["Si", 0.1667, 0.6667, 0.1677], ["Si", 0.3333, 0.0, 0.1677], ["Si", 0.1667, 0.1667, 0.1677], ["Si", 0.3333, 0.5, 0.1677], ["Si", 0.5, 0.8333, 0.1677], ["Si", 0.5, 0.3333, 0.1677], ["Si", 0.6667, 0.6667, 0.1677], ["Si", 0.8333, 0.0, 0.1677], ["Si", 0.6667, 0.1667, 0.1677], ["Si", 0.8333, 0.5, 0.1677], ["Si", 0.0, 0.8333, 0.1677], ["Si", 0.0, 0.3333, 0.1677], ["C", 1.0, 0.5, 0.1815], ["C", 0.1667, 0.8333, 0.1815], ["C", 0.0, 0.0, 0.1815], ["C", 0.1667, 0.3333, 0.1815], ["C", 0.3333, 0.6667, 0.1815], ["C", 0.3333, 0.1667, 0.1815], ["C", 0.5, 0.5, 0.1815], ["C", 0.6667, 0.8333, 0.1815], ["C", 0.5, 1.0, 0.1815], ["C", 0.6667, 0.3333, 0.1815], ["C", 0.8333, 0.6667, 0.1815], ["C", 0.8333, 0.1667, 0.1815], ["Si", 1.0, 0.5, 0.2235], ["Si", 0.1667, 0.8333, 0.2235], ["Si", 0.0, 0.0, 0.2235], ["Si", 0.1667, 0.3333, 0.2235], ["Si", 0.3333, 0.6667, 0.2235], ["Si", 0.3333, 0.1667, 0.2235], ["Si", 0.5, 0.5, 0.2235], ["Si", 0.6667, 0.8333, 0.2235], ["Si", 0.5, 1.0, 0.2235], ["Si", 0.6667, 0.3333, 0.2235], ["Si", 0.8333, 0.6667, 0.2235], ["Si", 0.8333, 0.1667, 0.2235], ["C", 0.1667, 0.6667, 0.2375], ["C", 0.3333, 0.0, 0.2375], ["C", 0.1667, 0.1667, 0.2375], ["C", 0.3333, 0.5, 0.2375], ["C", 0.5, 0.8333, 0.2375], ["C", 0.5, 0.3333, 0.2375], ["C", 0.6667, 0.6667, 0.2375], ["C", 0.8333, 0.0, 0.2375], ["C", 0.6667, 0.1667, 0.2375], ["C", 0.8333, 0.5, 0.2375], ["C", 0.0, 0.8333, 0.2375], ["C", 0.0, 0.3333, 0.2375], ["H", 0.1667, 0.6667, 0.2613], ["H", 0.3333, 0.0, 0.2613], ["H", 0.1667, 0.1667, 0.2613], ["H", 0.3333, 0.5, 0.2613], ["H", 0.5, 0.8333, 0.2613], ["H", 0.5, 0.3333, 0.2613], ["H", 0.6667, 0.6667, 0.2613], ["H", 0.8333, 0.0, 0.2613], ["H", 0.6667, 0.1667, 0.2613], ["H", 0.8333, 0.5, 0.2613], ["H", 0.0, 0.8333, 0.2613], ["H", 0.0, 0.3333, 0.2613], ["Hf", 0.4851, 0.754, 0.6775], ["O", 0.3658, 0.9774, 0.9214], ["O", 0.4715, 0.9977, 0.9657], ["O", 0.3792, 0.5111, 0.8197], ["O", 0.4737, 0.925, 0.6922], ["O", 0.3193, 0.1718, 0.9624], ["O", 0.6592, 0.3103, 0.645], ["Hf", 0.4584, 0.6855, 0.7923], ["Hf", 0.8473, 0.8971, 0.6728], ["Hf", 0.8135, 0.9713, 0.7867], ["Hf", 0.3082, 0.1701, 0.8714], ["O", 0.7277, 0.6118, 0.9072], ["O", 0.9358, 0.3811, 0.7731], ["O", 0.1366, 0.9387, 0.8631], ["O", 0.1736, 0.3202, 0.6444], ["O", 0.2003, 0.3774, 0.7582], ["O", 0.0126, 0.0178, 0.644], ["O", 0.292, 0.3161, 0.9014], ["O", 0.0796, 0.7763, 0.7515], ["Hf", 0.0759, 0.6164, 0.7734], ["O", 0.1722, 0.3389, 0.9647], ["O", 0.5304, 0.611, 0.7008], ["O", 0.6591, 0.8278, 0.6451], ["O", 0.8778, 0.7739, 0.7019], ["B", 0.1731, 0.6336, 0.7096], ["O", 0.9802, 0.0598, 0.7001], ["O", 0.9975, 0.5338, 0.9625], ["B", 0.1059, 0.9088, 0.8933], ["O", 0.4918, 0.0066, 0.642], ["O", 0.2056, 0.8495, 0.9634], ["O", 0.6236, 0.3148, 0.8], ["O", 0.9473, 0.1373, 0.7608], ["O", 0.3945, 0.3035, 0.7827], ["O", 0.8478, 0.7059, 0.645], ["O", 0.7991, 0.2214, 0.7091], ["O", 0.838, 0.7582, 0.8442], ["O", 0.0324, 0.2915, 0.8107], ["O", 0.1373, 0.34, 0.7019], ["Hf", 0.6684, 0.7503, 0.7338], ["B", 0.9246, 0.2803, 0.794], ["O", 0.8057, 0.8693, 0.9059], ["O", 0.4928, 0.5875, 0.7576], ["Hf", 0.9348, 0.6303, 0.6758], ["O", 0.6574, 0.7943, 0.8202], ["B", 0.7344, 0.7359, 0.8952], ["O", 0.7785, 0.2292, 0.8568], ["O", 0.2439, 0.9219, 0.8128], ["O", 0.6477, 0.3139, 0.963], ["O", 0.6163, 0.8574, 0.7655], ["Hf", 0.6389, 0.1646, 0.8255], ["Hf", 0.8111, 0.0037, 0.9383], ["O", 0.2485, 0.2534, 0.8343], ["Hf", 0.032, 0.8427, 0.8231], ["Hf", 0.8658, 0.2635, 0.8957], ["O", 0.8315, 0.6694, 0.9639], ["Hf", 0.5078, 0.48, 0.8974], ["O", 0.9923, 0.0221, 0.9622], ["O", 0.6898, 0.8873, 0.7009], ["O", 0.3652, 0.3225, 0.6996], ["O", 0.693, 0.1056, 0.9151], ["Hf", 0.1689, 0.1977, 0.9361], ["O", 0.0639, 0.5293, 0.7273], ["O", 0.7489, 0.4885, 0.6933], ["B", 0.4288, 0.5944, 0.9493], ["O", 0.3606, 0.6579, 0.9641], ["Hf", 0.0524, 0.9267, 0.7327], ["O", 0.4663, 0.4044, 0.8554], ["O", 0.5164, 0.489, 0.6444], ["O", 0.3226, 0.156, 0.6462], ["O", 0.4861, 0.5183, 0.9641], ["O", 0.4435, 0.5993, 0.9195], ["O", 0.8048, 0.1413, 0.6459], ["O", 0.2777, 0.6775, 0.7834], ["B", 0.7087, 0.7494, 0.8439], ["O", 0.9811, 0.5199, 0.6464], ["O", 0.7811, 0.1523, 0.7984], ["O", 0.1665, 0.8428, 0.6439], ["O", 0.4286, 0.1068, 0.8444], ["O", 0.9839, 0.1819, 0.9139], ["Hf", 0.9794, 0.296, 0.7312], ["O", 0.3476, 0.6755, 0.6444], ["Hf", 0.9143, 0.6101, 0.9315], ["Hf", 0.3328, 0.4636, 0.7232], ["O", 0.6724, 0.8487, 0.9648], ["O", 0.8242, 0.1608, 0.9655], ["O", 0.5025, 0.2721, 0.9005], ["O", 0.8553, 0.4274, 0.909], ["O", 0.1484, 0.7295, 0.6944], ["Hf", 0.1573, 0.2196, 0.7877], ["O", 0.0399, 0.7781, 0.906], ["O", 0.5027, 0.175, 0.6895], ["O", 0.1652, 0.0424, 0.9071], ["O", 0.305, 0.6367, 0.7084], ["O", 0.4862, 0.957, 0.818], ["Hf", 0.3219, 0.9716, 0.6736], ["O", 0.9873, 0.6519, 0.8081], ["O", 0.9928, 0.0005, 0.8085], ["O", 0.6302, 0.6979, 0.8714], ["B", 0.5087, 0.3095, 0.7903], ["Hf", 0.659, 0.1332, 0.6766], ["Hf", 0.1679, 0.19, 0.6768], ["O", 0.8511, 0.843, 0.7581], ["B", 0.3733, 0.9818, 0.8249], ["O", 0.1637, 0.081, 0.76], ["Hf", 0.5527, 0.1685, 0.9308], ["B", 0.3355, 0.9292, 0.9494], ["O", 0.1938, 0.0156, 0.6978], ["Hf", 0.5539, 0.3776, 0.6758], ["B", 0.3642, 0.3975, 0.8352]]}, "structure_after_r2scan": {"lattice_angstrom": [[9.228, 5.328, 0.0], [-9.228, 5.328, 0.0], [0.0, 0.0, 45.057]], "sites_fractional": [["Si", 0.9968, 0.4987, 0.6095], ["Si", 0.1674, 0.831, 0.6082], ["Si", 0.0024, 0.0005, 0.607], ["Si", 0.167, 0.3296, 0.6088], ["Si", 0.3345, 0.6649, 0.6086], ["Si", 0.3303, 0.1617, 0.6085], ["Si", 0.5001, 0.4948, 0.6083], ["Si", 0.6637, 0.8307, 0.6084], ["Si", 0.4995, 0.0014, 0.6059], ["Si", 0.6649, 0.3285, 0.6083], ["Si", 0.8339, 0.6698, 0.608], ["Si", 0.8295, 0.1627, 0.6091], ["C", 0.166, 0.6632, 0.5951], ["C", 0.331, 0.9978, 0.5935], ["C", 0.1671, 0.1651, 0.5936], ["C", 0.3337, 0.4979, 0.595], ["C", 0.4998, 0.8327, 0.5942], ["C", 0.4981, 0.3281, 0.5944], ["C", 0.6655, 0.6655, 0.5947], ["C", 0.8323, 0.9973, 0.5949], ["C", 0.668, 0.1663, 0.5933], ["C", 0.8308, 0.4998, 0.5951], ["C", 0.0012, 0.8329, 0.5941], ["C", 0.9986, 0.3316, 0.5961], ["Si", 0.1665, 0.6657, 0.5528], ["Si", 0.3325, 0.9998, 0.552], ["Si", 0.1671, 0.1664, 0.5522], ["Si", 0.3332, 0.4994, 0.5528], ["Si", 0.5001, 0.833, 0.5523], ["Si", 0.4993, 0.3319, 0.5525], ["Si", 0.6664, 0.6665, 0.5525], ["Si", 0.8328, 0.9995, 0.5526], ["Si", 0.6673, 0.1671, 0.552], ["Si", 0.8327, 0.4999, 0.5528], ["Si", 0.0004, 0.8333, 0.5523], ["Si", 0.9996, 0.3331, 0.5532], ["C", 0.1667, 0.5, 0.5385], ["C", 0.3333, 0.8333, 0.5385], ["C", 0.1667, 1.0, 0.5385], ["C", 0.3333, 0.3333, 0.5385], ["C", 0.5, 0.6667, 0.5385], ["C", 0.5, 0.1667, 0.5385], ["C", 0.6667, 0.5, 0.5385], ["C", 0.8333, 0.8333, 0.5385], ["C", 0.6667, 1.0, 0.5385], ["C", 0.8333, 0.3333, 0.5385], ["C", 0.0, 0.6667, 0.5385], ["C", 0.0, 0.1667, 0.5385], ["Si", 0.1667, 0.5, 0.4964], ["Si", 0.3333, 0.8333, 0.4964], ["Si", 0.1667, 1.0, 0.4964], ["Si", 0.3333, 0.3333, 0.4964], ["Si", 0.5, 0.6667, 0.4964], ["Si", 0.5, 0.1667, 0.4964], ["Si", 0.6667, 0.5, 0.4964], ["Si", 0.8333, 0.8333, 0.4964], ["Si", 0.6667, 1.0, 0.4964], ["Si", 0.8333, 0.3333, 0.4964], ["Si", 0.0, 0.6667, 0.4964], ["Si", 0.0, 0.1667, 0.4964], ["C", 0.1667, 0.6667, 0.4824], ["C", 0.3333, 0.0, 0.4824], ["C", 0.1667, 0.1667, 0.4824], ["C", 0.3333, 0.5, 0.4824], ["C", 0.5, 0.8333, 0.4824], ["C", 0.5, 0.3333, 0.4824], ["C", 0.6667, 0.6667, 0.4824], ["C", 0.8333, 0.0, 0.4824], ["C", 0.6667, 0.1667, 0.4824], ["C", 0.8333, 0.5, 0.4824], ["C", 0.0, 0.8333, 0.4824], ["C", 0.0, 0.3333, 0.4824], ["Si", 0.1667, 0.6667, 0.4406], ["Si", 0.3333, 0.0, 0.4406], ["Si", 0.1667, 0.1667, 0.4406], ["Si", 0.3333, 0.5, 0.4406], ["Si", 0.5, 0.8333, 0.4406], ["Si", 0.5, 0.3333, 0.4406], ["Si", 0.6667, 0.6667, 0.4406], ["Si", 0.8333, 0.0, 0.4406], ["Si", 0.6667, 0.1667, 0.4406], ["Si", 0.8333, 0.5, 0.4406], ["Si", 0.0, 0.8333, 0.4406], ["Si", 0.0, 0.3333, 0.4406], ["C", 1.0, 0.5, 0.4267], ["C", 0.1667, 0.8333, 0.4267], ["C", 0.0, 0.0, 0.4267], ["C", 0.1667, 0.3333, 0.4267], ["C", 0.3333, 0.6667, 0.4267], ["C", 0.3333, 0.1667, 0.4267], ["C", 0.5, 0.5, 0.4267], ["C", 0.6667, 0.8333, 0.4267], ["C", 0.5, 1.0, 0.4267], ["C", 0.6667, 0.3333, 0.4267], ["C", 0.8333, 0.6667, 0.4267], ["C", 0.8333, 0.1667, 0.4267], ["Si", 1.0, 0.5, 0.3847], ["Si", 0.1667, 0.8333, 0.3847], ["Si", 0.0, 0.0, 0.3847], ["Si", 0.1667, 0.3333, 0.3847], ["Si", 0.3333, 0.6667, 0.3847], ["Si", 0.3333, 0.1667, 0.3847], ["Si", 0.5, 0.5, 0.3847], ["Si", 0.6667, 0.8333, 0.3847], ["Si", 0.5, 1.0, 0.3847], ["Si", 0.6667, 0.3333, 0.3847], ["Si", 0.8333, 0.6667, 0.3847], ["Si", 0.8333, 0.1667, 0.3847], ["C", 0.1667, 0.6667, 0.3707], ["C", 0.3333, 0.0, 0.3707], ["C", 0.1667, 0.1667, 0.3707], ["C", 0.3333, 0.5, 0.3707], ["C", 0.5, 0.8333, 0.3707], ["C", 0.5, 0.3333, 0.3707], ["C", 0.6667, 0.6667, 0.3707], ["C", 0.8333, 0.0, 0.3707], ["C", 0.6667, 0.1667, 0.3707], ["C", 0.8333, 0.5, 0.3707], ["C", 0.0, 0.8333, 0.3707], ["C", 0.0, 0.3333, 0.3707], ["H", 0.1667, 0.6667, 0.3469], ["H", 0.3333, 0.0, 0.3469], ["H", 0.1667, 0.1667, 0.3469], ["H", 0.3333, 0.5, 0.3469], ["H", 0.5, 0.8333, 0.3469], ["H", 0.5, 0.3333, 0.3469], ["H", 0.6667, 0.6667, 0.3469], ["H", 0.8333, 0.0, 0.3469], ["H", 0.6667, 0.1667, 0.3469], ["H", 0.8333, 0.5, 0.3469], ["H", 0.0, 0.8333, 0.3469], ["H", 0.0, 0.3333, 0.3469], ["Si", 0.0002, 0.5041, 0.9988], ["Si", 0.1777, 0.8394, 0.9986], ["Si", 0.9981, 0.0024, 0.0001], ["Si", 0.166, 0.3341, 0.9999], ["Si", 0.3373, 0.6632, 0.9992], ["Si", 0.331, 0.169, 1.0], ["Si", 0.4986, 0.5023, 0.0007], ["Si", 0.6668, 0.8346, 0.0006], ["Si", 0.4992, 0.0029, 0.0023], ["Si", 0.6668, 0.3364, 0.0002], ["Si", 0.8336, 0.6678, 0.0004], ["Si", 0.829, 0.1665, 0.9995], ["C", 0.1711, 0.669, 0.0121], ["C", 0.3344, 0.0044, 0.0148], ["C", 0.1646, 0.1671, 0.0142], ["C", 0.3319, 0.4988, 0.0148], ["C", 0.4993, 0.8344, 0.0136], ["C", 0.4995, 0.3355, 0.0133], ["C", 0.667, 0.6682, 0.0141], ["C", 0.8328, 0.0016, 0.0143], ["C", 0.6658, 0.1691, 0.0143], ["C", 0.8337, 0.5014, 0.0142], ["C", 0.0051, 0.8365, 0.012], ["C", 0.9983, 0.335, 0.0124], ["Si", 0.1677, 0.667, 0.0551], ["Si", 0.3329, 0.0006, 0.0562], ["Si", 0.1661, 0.1666, 0.0559], ["Si", 0.3326, 0.4995, 0.0561], ["Si", 0.4995, 0.833, 0.0558], ["Si", 0.4997, 0.3337, 0.0556], ["Si", 0.6666, 0.6667, 0.0559], ["Si", 0.8334, 0.0004, 0.0559], ["Si", 0.6667, 0.1672, 0.0561], ["Si", 0.8332, 0.4998, 0.0558], ["Si", 0.0016, 0.8341, 0.0552], ["Si", 0.9995, 0.3335, 0.0552], ["C", 0.1667, 0.5, 0.0697], ["C", 0.3333, 0.8333, 0.0697], ["C", 0.1667, 1.0, 0.0697], ["C", 0.3333, 0.3333, 0.0697], ["C", 0.5, 0.6667, 0.0697], ["C", 0.5, 0.1667, 0.0697], ["C", 0.6667, 0.5, 0.0697], ["C", 0.8333, 0.8333, 0.0697], ["C", 0.6667, 1.0, 0.0697], ["C", 0.8333, 0.3333, 0.0697], ["C", 0.0, 0.6667, 0.0697], ["C", 0.0, 0.1667, 0.0697], ["Si", 0.1667, 0.5, 0.1118], ["Si", 0.3333, 0.8333, 0.1118], ["Si", 0.1667, 1.0, 0.1118], ["Si", 0.3333, 0.3333, 0.1118], ["Si", 0.5, 0.6667, 0.1118], ["Si", 0.5, 0.1667, 0.1118], ["Si", 0.6667, 0.5, 0.1118], ["Si", 0.8333, 0.8333, 0.1118], ["Si", 0.6667, 1.0, 0.1118], ["Si", 0.8333, 0.3333, 0.1118], ["Si", 0.0, 0.6667, 0.1118], ["Si", 0.0, 0.1667, 0.1118], ["C", 0.1667, 0.6667, 0.1258], ["C", 0.3333, 0.0, 0.1258], ["C", 0.1667, 0.1667, 0.1258], ["C", 0.3333, 0.5, 0.1258], ["C", 0.5, 0.8333, 0.1258], ["C", 0.5, 0.3333, 0.1258], ["C", 0.6667, 0.6667, 0.1258], ["C", 0.8333, 0.0, 0.1258], ["C", 0.6667, 0.1667, 0.1258], ["C", 0.8333, 0.5, 0.1258], ["C", 0.0, 0.8333, 0.1258], ["C", 0.0, 0.3333, 0.1258], ["Si", 0.1667, 0.6667, 0.1677], ["Si", 0.3333, 0.0, 0.1677], ["Si", 0.1667, 0.1667, 0.1677], ["Si", 0.3333, 0.5, 0.1677], ["Si", 0.5, 0.8333, 0.1677], ["Si", 0.5, 0.3333, 0.1677], ["Si", 0.6667, 0.6667, 0.1677], ["Si", 0.8333, 0.0, 0.1677], ["Si", 0.6667, 0.1667, 0.1677], ["Si", 0.8333, 0.5, 0.1677], ["Si", 0.0, 0.8333, 0.1677], ["Si", 0.0, 0.3333, 0.1677], ["C", 1.0, 0.5, 0.1815], ["C", 0.1667, 0.8333, 0.1815], ["C", 0.0, 0.0, 0.1815], ["C", 0.1667, 0.3333, 0.1815], ["C", 0.3333, 0.6667, 0.1815], ["C", 0.3333, 0.1667, 0.1815], ["C", 0.5, 0.5, 0.1815], ["C", 0.6667, 0.8333, 0.1815], ["C", 0.5, 1.0, 0.1815], ["C", 0.6667, 0.3333, 0.1815], ["C", 0.8333, 0.6667, 0.1815], ["C", 0.8333, 0.1667, 0.1815], ["Si", 1.0, 0.5, 0.2235], ["Si", 0.1667, 0.8333, 0.2235], ["Si", 0.0, 0.0, 0.2235], ["Si", 0.1667, 0.3333, 0.2235], ["Si", 0.3333, 0.6667, 0.2235], ["Si", 0.3333, 0.1667, 0.2235], ["Si", 0.5, 0.5, 0.2235], ["Si", 0.6667, 0.8333, 0.2235], ["Si", 0.5, 1.0, 0.2235], ["Si", 0.6667, 0.3333, 0.2235], ["Si", 0.8333, 0.6667, 0.2235], ["Si", 0.8333, 0.1667, 0.2235], ["C", 0.1667, 0.6667, 0.2375], ["C", 0.3333, 0.0, 0.2375], ["C", 0.1667, 0.1667, 0.2375], ["C", 0.3333, 0.5, 0.2375], ["C", 0.5, 0.8333, 0.2375], ["C", 0.5, 0.3333, 0.2375], ["C", 0.6667, 0.6667, 0.2375], ["C", 0.8333, 0.0, 0.2375], ["C", 0.6667, 0.1667, 0.2375], ["C", 0.8333, 0.5, 0.2375], ["C", 0.0, 0.8333, 0.2375], ["C", 0.0, 0.3333, 0.2375], ["H", 0.1667, 0.6667, 0.2613], ["H", 0.3333, 0.0, 0.2613], ["H", 0.1667, 0.1667, 0.2613], ["H", 0.3333, 0.5, 0.2613], ["H", 0.5, 0.8333, 0.2613], ["H", 0.5, 0.3333, 0.2613], ["H", 0.6667, 0.6667, 0.2613], ["H", 0.8333, 0.0, 0.2613], ["H", 0.6667, 0.1667, 0.2613], ["H", 0.8333, 0.5, 0.2613], ["H", 0.0, 0.8333, 0.2613], ["H", 0.0, 0.3333, 0.2613], ["Hf", 0.4811, 0.736, 0.6791], ["O", 0.3892, 0.0045, 0.9199], ["O", 0.4856, 0.0105, 0.9648], ["O", 0.3859, 0.4437, 0.8172], ["O", 0.4775, 0.9158, 0.6905], ["O", 0.3169, 0.1629, 0.9637], ["O", 0.6592, 0.3148, 0.645], ["Hf", 0.4729, 0.6277, 0.7925], ["Hf", 0.8461, 0.8842, 0.6737], ["Hf", 0.8274, 0.9135, 0.7869], ["Hf", 0.3297, 0.1224, 0.8786], ["O", 0.7185, 0.5838, 0.9102], ["O", 0.9406, 0.3227, 0.7763], ["O", 0.1542, 0.8917, 0.8684], ["O", 0.1714, 0.3109, 0.6442], ["O", 0.2018, 0.3182, 0.7573], ["O", 0.0075, 0.006, 0.6439], ["O", 0.295, 0.2758, 0.9015], ["O", 0.0983, 0.7261, 0.7588], ["Hf", 0.0862, 0.5576, 0.7787], ["O", 0.1712, 0.3273, 0.9638], ["O", 0.524, 0.5739, 0.6996], ["O", 0.6614, 0.8261, 0.646], ["O", 0.8844, 0.7594, 0.7019], ["B", 0.1618, 0.5975, 0.7135], ["O", 0.9636, 0.0605, 0.6982], ["O", 0.9969, 0.5204, 0.9629], ["B", 0.0998, 0.8685, 0.8973], ["O", 0.497, 0.0146, 0.6416], ["O", 0.2226, 0.8621, 0.962], ["O", 0.6309, 0.2573, 0.7968], ["O", 0.9477, 0.082, 0.761], ["O", 0.4027, 0.2469, 0.7795], ["O", 0.8457, 0.6939, 0.6451], ["O", 0.7958, 0.198, 0.7101], ["O", 0.8523, 0.7191, 0.8479], ["O", 0.0484, 0.2327, 0.8111], ["O", 0.1352, 0.3248, 0.7011], ["Hf", 0.6775, 0.7014, 0.7324], ["B", 0.9354, 0.2193, 0.7957], ["O", 0.8007, 0.8426, 0.907], ["O", 0.5, 0.536, 0.7562], ["Hf", 0.9277, 0.6089, 0.6751], ["O", 0.6704, 0.7364, 0.8197], ["B", 0.7309, 0.708, 0.8971], ["O", 0.8105, 0.2294, 0.8544], ["O", 0.265, 0.8871, 0.8178], ["O", 0.6661, 0.3343, 0.9636], ["O", 0.6297, 0.8024, 0.7659], ["Hf", 0.6582, 0.1276, 0.8259], ["Hf", 0.8095, 0.9856, 0.9374], ["O", 0.2673, 0.1924, 0.835], ["Hf", 0.0524, 0.7978, 0.8278], ["Hf", 0.8806, 0.2455, 0.8943], ["O", 0.8346, 0.6647, 0.9646], ["Hf", 0.5025, 0.45, 0.8978], ["O", 0.989, 0.0145, 0.9629], ["O", 0.6825, 0.8449, 0.7034], ["O", 0.3537, 0.2966, 0.6989], ["O", 0.7058, 0.0774, 0.9101], ["Hf", 0.1684, 0.1772, 0.9372], ["O", 0.071, 0.4865, 0.7324], ["O", 0.7436, 0.4753, 0.6946], ["B", 0.4223, 0.5783, 0.9486], ["O", 0.3596, 0.6487, 0.963], ["Hf", 0.0638, 0.8575, 0.7345], ["O", 0.4748, 0.3647, 0.8573], ["O", 0.5119, 0.485, 0.644], ["O", 0.3206, 0.149, 0.6459], ["O", 0.4871, 0.5114, 0.9642], ["O", 0.427, 0.5669, 0.9187], ["O", 0.807, 0.1461, 0.6452], ["O", 0.291, 0.6205, 0.7856], ["B", 0.7217, 0.7062, 0.8453], ["O", 0.9808, 0.5075, 0.6456], ["O", 0.7938, 0.092, 0.8019], ["O", 0.1736, 0.8348, 0.6445], ["O", 0.4535, 0.0692, 0.8494], ["O", 0.9895, 0.1621, 0.9138], ["Hf", 0.9742, 0.2401, 0.7309], ["O", 0.352, 0.6727, 0.6447], ["Hf", 0.8883, 0.5708, 0.9342], ["Hf", 0.3257, 0.4355, 0.7236], ["O", 0.6703, 0.8391, 0.9645], ["O", 0.8026, 0.148, 0.9634], ["O", 0.5269, 0.266, 0.9039], ["O", 0.8192, 0.3671, 0.9142], ["O", 0.1178, 0.6859, 0.7002], ["Hf", 0.1709, 0.1649, 0.7877], ["O", 0.0264, 0.7361, 0.9098], ["O", 0.504, 0.1719, 0.6893], ["O", 0.1464, 0.0033, 0.9098], ["O", 0.3013, 0.6174, 0.7092], ["O", 0.5053, 0.9179, 0.8218], ["Hf", 0.3295, 0.976, 0.6729], ["O", 0.0099, 0.6048, 0.8145], ["O", 0.0074, 0.9431, 0.8086], ["O", 0.6352, 0.6666, 0.8717], ["B", 0.5157, 0.2514, 0.7873], ["Hf", 0.6632, 0.1357, 0.6757], ["Hf", 0.1587, 0.1749, 0.6757], ["O", 0.8623, 0.7857, 0.7576], ["B", 0.3952, 0.9447, 0.8298], ["O", 0.165, 0.0231, 0.759], ["Hf", 0.6091, 0.1822, 0.9321], ["B", 0.3511, 0.9522, 0.948], ["O", 0.1783, 0.9849, 0.6973], ["Hf", 0.547, 0.3757, 0.676], ["B", 0.3732, 0.3375, 0.8355]]}, "definitions": "The barrier for holes is the channel's valence edge less the insulator's, and that for electrons is the insulator's conduction edge less the channel's. By our own rule, the glass's valence edge passes over one filled level for every 20 anions, which in oxides usually puts it 0.2 to 0.7 eV under the highest, and with nitrogen can put it further. Its conduction edge passes over up to as many empty levels that are spread over fewer than ten atoms.", "run_times": ["r²SCAN and HSE06 on the channel's crystal (8 atoms): 8 s on 16 vCPUs (Intel Xeon).", "melt, quench and vibrations of the glass with PET-MAD, 6 runs (114 atoms): 2,538 to 2,713 s each on 4 vCPUs (AMD EPYC).", "r²SCAN relaxation of the glass in the DFT code, 6 runs (114 atoms): 170 to 969 s each on 16 vCPUs (AMD EPYC, Intel Xeon).", "levels of the glass in the DFT code, once with HSE06 and twice with dielectric-dependent PBE0, 6 runs (114 atoms): 505 to 909 s each on 16 vCPUs (AMD EPYC, Intel Xeon).", "melt and quench of the insulator on the channel with PET-MAD, 10 runs (277 atoms): 1,124 to 2,209 s each on 16 vCPUs (AMD EPYC, Intel Xeon).", "r²SCAN relaxation of the stack in the DFT code, 10 runs (373 atoms): 252 to 742 s each on 16 vCPUs (Intel Xeon)."]}